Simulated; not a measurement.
{"formula": "TaAlB", "space_group": "Cmcm", "property": "Bader charges", "method": {"name": "r²SCAN, with Bader's analysis of the density", "program": "our DFT code", "known_error": "In our tests on over 100 crystals, our DFT code's and VASP's mean charges of an element differed by 0.01 e in the median, and by about 0.3 e at most, in perchlorates, where our DFT code's match a calculation with all the electrons."}, "notes": ["A Bader charge is not an oxidation state: in a salt it's usually smaller, and in an alloy it also counts how the atoms share the space.", "Our own script averages the atoms' charges, and gives any maximum of the density on a bond between two like atoms of a non-metal or metalloid to those atoms.", "Electrons between the atoms, as in an electride, count as an atom's unless the density has a maximum there.", "The values leave out spin–orbit coupling."], "values": {"mean_charges_e": {"Ta": 0.68, "Al": 0.54, "B": -1.22}, "mean_basin_volumes_Å3": {"Ta": 15.3, "Al": 12.0, "B": 10.0}}, "structure": {"cell": {"a": 3.312, "b": 14.557, "c": 3.095}, "sites": [["Ta", "4c", 0, 0.0889, 0.25], ["Al", "4c", 0, 0.2989, 0.25], ["B", "4c", 0, 0.4688, 0.25]], "relaxed_in": "r²SCAN", "starting_structure": "a calculated one from the Alexandria database"}, "ground_state": {"method": "r²SCAN", "program": "our DFT code", "energy_above_hull_meV_per_atom": 58, "magnetic_order": "none"}, "run_times": {"this_property": ["Our DFT code, r²SCAN single point with Bader charges (6 atoms, 1,200 k-points): 27 s on 4 vCPUs (AMD EPYC)."]}}